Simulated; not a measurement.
{"formula": "Y2CoIrAl", "space_group": "Imm2", "property": "magnetic moments under pressure", "method": {"name": "r²SCAN, from cells of slightly less and more volume with the shape and atoms relaxed, at 0 K", "program": "dft", "known_error": "In our tests of r²SCAN on three strongly magnetic metals, the net moment's fall with pressure was within 12% of the measured one in two of them, but three times too small in YFe₂, and in 29 crystals whose d ln m/d ln V was 1 or more, another meta-GGA found no magnetic order in half, and typically differed by a factor of two in the rest."}, "notes": ["The values leave out spin–orbit coupling.", "The remaining notes are on the crystal's structure and ground state.", "r²SCAN puts the magnetic metals Cr, Fe and Co too low in energy beside many of their compounds, so one that has been made can seem unstable, most of all where that element is among its competing phases.", "r²SCAN can give a metal moments that are too large, or that the real one lacks, and can choose the wrong order."], "structure": {"cell": {"a": 4.174, "b": 8.5, "c": 5.513}, "sites": [["Y", "4d", 0, 0.2946, 0], ["Co", "2a", 0, 0, 0.2691], ["Ir", "2a", 0, 0, 0.7154], ["Al", "2b", 0, 0.5, 0.5023]], "relaxed_in": "r²SCAN", "starting_structure": "a calculated one from the Open Quantum Materials Database"}, "values": {"log_moment_slope_with_log_volume": 2.56, "hydrostatic_bulk_modulus_GPa": 107}, "ground_state": {"method": "r²SCAN", "program": "dft", "energy_above_hull_meV_per_atom": 52, "magnetic_order": "ferromagnetic"}, "notes_on_the_results": {"notes": ["With 2% less and more volume (steps of 0.02 in ln V), and the shape and atoms relaxed, in the same magnetic order, the pressure changes by +2.22 and −2.05 GPa, which is a bulk modulus of 107 GPa. Each 1% of volume changes a by 0.33%, b by 0.39% and c by 0.28%.", "The integral of the spin density's size, which is 0.40 μB per atom, changes by −5.24% when squeezed and by +5.02% when stretched, so d ln m/d ln V is 2.56. The net moment changes by −0.021 and +0.016 μB per formula unit."]}, "run_times": {"this_property": ["r²SCAN relaxation in a fixed cell, 8 runs (5 atoms, 864 k-points, spin-polarised): from 21 s to 31 s (both of those: 3 steps) on 16 vCPUs (AMD EPYC), summing to 3.5 min."]}}